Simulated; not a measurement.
{"formula": "HfZr5In3", "space_group": "P6_3/mcm", "property": "relaxed structure and formation energy", "method": {"name": "r²SCAN", "program": "dft", "known_error": "On alloys and other crystals with few anions or none in our tests, it missed measured formation enthalpies by 0.05 eV per atom and volumes by 1.5% on average. Its competing phases and elements may have used any of our builds. Put on one zero, their energies agreed within 0.13 meV per atom in nine of ten, but about one magnetic run in fifty ended in another state."}, "notes": ["A learned potential took the relaxation's first steps, and DFT finished it. No distortion of lower symmetry was looked for, except any that an order of spins or orbitals brings, so the crystal may be unstable against one.", "The values with spin–orbit coupling rest on a further run, with no atom moved. All the others leave it out.", "The hull is built from a list of measured and predicted phases of these elements, in the same method. Most of those were relaxed by a learned potential and then loosely by DFT, which in a few left the potential's cell as it was.", "In our tests the cohesive energies of 22 transition metals missed by 0.4 eV per atom on average, and a compound carries its elements' errors in proportion.", "The states at the Fermi level are averaged over about 0.1 eV.", "A label such as Zr1 counts that element's sites, in the structure's order.", "The formation energy is relative to hcp Hf, ω-Zr (lower in r²SCAN than its usual form) and tetragonal In.", "Our list of phases has no other structure of this formula, so none was compared."], "structure": {"cell": {"a": 8.751, "c": 6.036}, "sites": [["Hf", "2b", 0, 0, 0], ["Zr", "4d", "1/3", "2/3", 0], ["Zr", "6g", 0.3327, 0, 0.25], ["In", "6g", 0.6667, 0, 0.25]], "relaxed_in": "r²SCAN", "before_relaxation": {"source": "a calculated one from the Alexandria database", "space_group": "P6_3/mcm", "cell": {"a": 8.775, "c": 6.044}, "sites": [["Hf", "2b", 0, 0, 0], ["Zr", "4d", "1/3", "2/3", 0], ["Zr", "6g", 0.3317, 0, 0.25], ["In", "6g", 0.6655, 0, 0.25]]}}, "values": {"formation_energy_eV_per_atom": -0.312, "energy_above_hull_meV_per_atom": 21, "cohesive_energy_eV_per_atom": 4.98, "band_gap_eV": 0.0, "states_at_fermi_level_per_eV_per_atom": 1.05, "unenhanced_sommerfeld_coefficient_mJ_per_K2_per_mol_of_atoms": 2.46, "density_g_per_cm3": 8.12, "volume_Å3_per_atom": 22.24, "magnetic_order": "none", "formation_energy_with_spin_orbit_eV_per_atom": -0.315, "band_gap_with_spin_orbit_eV": 0.0, "states_at_fermi_level_with_spin_orbit_per_eV_per_atom": 1.05, "dimensions_of_bonding": 3, "is_polar": false, "nearest_neighbours_Å": {"Zr–In": 2.91, "Hf–Hf": 3.02, "Zr–Zr": 3.02}, "neighbours": {"Hf": "2 Hf at 3.02 Å, 6 Zr at 3.28 Å and 6 In at 3.28 Å", "Zr1": "8 Zr (2 at 3.02 and 6 at 3.29 Å) and 6 In at 3.28 Å", "Zr2": "5 In (2 at 2.91, 1 at 2.92 and 2 at 3.02 Å), 2 Hf at 3.28 Å and 4 Zr at 3.29 Å", "In": "9 Zr at 2.91 to 3.28 Å and 2 Hf at 3.28 Å"}, "lowest_mixture_of_other_formulas": [{"formula": "Zr5In3", "space_group": "I4/mcm", "share_of_atoms": 0.889, "formation_energy_eV_per_atom": -0.375, "structure_is_by_analogy": true}, {"formula": "Hf", "share_of_atoms": 0.111}], "energy_above_that_mixture_meV_per_atom": 21}, "notes_on_the_results": {"notes": ["No lower state came from starting with parallel or opposed spins. The first, coarse run had moments, which died in the relaxation."]}, "run_times": {"relaxation_and_ground_state": ["The learned potential PET-MAD, first guess at the structure, which DFT may not use (18 atoms): 13 s on 4 vCPUs (AMD EPYC).", "r²SCAN single point, 8 runs (18 atoms): from 9 s (96 k-points, light settings) to 22 s (96 k-points, spin-polarised, light settings) on 4 vCPUs (AMD EPYC), summing to 2.5 min.", "r²SCAN single point, 7 runs: from 7 s (18 atoms, 288 k-points) to 48 s (36 atoms, 48 k-points, spin-polarised, light settings) on 16 vCPUs, summing to 2.5 min.", "r²SCAN relaxation, 2 runs (18 atoms, 150 k-points, spin-polarised, 4 steps): 18 to 19 s each on 16 vCPUs (AMD EPYC).", "r²SCAN single point with band energies (18 atoms, 175 k-points, bands at 78 k-points): 12 s on 16 vCPUs (AMD EPYC).", "r²SCAN single point with density of states (18 atoms, 80 k-points, 640-point k-mesh for the density of states): 8 s on 16 vCPUs (AMD EPYC).", "r²SCAN+SOC single point with density of states (18 atoms, 80 k-points, 640-point k-mesh for the density of states): 41 s on 16 vCPUs (Intel Xeon).", "Together these used 78 vCPU-minutes."]}}